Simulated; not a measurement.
{"formula": "La2TiO5", "space_group": "Pnma", "property": "pair of antisites", "of": {"defect": "La and Ti on each other's sites", "charge": 0}, "method": {"name": "r²SCAN supercell, relaxed in a fixed cell", "program": "dft", "known_error": "It wasn't checked against measurement; in seven tests a larger cell changed it by up to 0.34 eV, and may change it by more where the two atoms aren't neighbours or leave their sites."}, "notes": ["Two nearby atoms of unlike elements, from among La and Ti, were exchanged in a supercell of 96 atoms that repeats every 11.0 Å, and all atoms were relaxed in the fixed cell.", "Only the neutral defect was calculated, though in a crystal with a gap a charged one may cost less.", "An element's sites are numbered in the order in which the structure lists them.", "The remaining notes are on the crystal's structure and ground state.", "In a wide-gap oxide of Ti, V, Nb, Ta, Mo or W, the gap in r²SCAN is typically 0 to 15% below the measured edge of absorption, by our tests."], "structure": {"cell": {"a": 11.038, "b": 3.929, "c": 11.431}, "sites": [["La", "4c", 0.096, 0.25, 0.2157], ["La", "4c", 0.1364, 0.25, 0.5608], ["Ti", "4c", 0.1935, 0.25, 0.8722], ["O", "4c", 0.0385, 0.25, 0.8299], ["O", "4c", 0.2264, 0.25, 0.0337], ["O", "4c", 0.2618, 0.25, 0.3758], ["O", "4c", 0.2811, 0.25, 0.7298], ["O", "4c", 0.4915, 0.25, 0.102]], "relaxed_in": "r²SCAN", "starting_structure": "a measured one from the Crystallography Open Database"}, "values": {"energy_to_exchange_two_nearby_atoms_eV": 3.15}, "ground_state": {"method": "r²SCAN", "program": "dft", "energy_above_hull_meV_per_atom": 0, "magnetic_order": "none"}, "notes_on_the_results": {"notes": ["The cheapest pair is La1–Ti (3.88 Å), whose exchange takes 3.15 eV.", "The mean distance to the atoms that were nearest to each site goes from 2.47 to 2.27 Å with Ti on La1's site (7 O, which end at 1.84 to 3.20 Å) and from 1.85 to 2.26 Å with La on Ti's site (3 O). The distances that shorten by 0.4 Å or more, to under 3.6 Å, are 1 O–Ti from 2.38 to 1.84 Å, 1 O–Ti from 2.52 to 1.86 Å, 1 O–Ti from 2.39 to 1.97 Å, 1 O–Ti from 2.59 to 2.02 Å, 1 La–Ti from 3.97 to 3.51 Å, 2 Ti–Ti from 3.53 to 3.10 Å and 6 more, which may include new bonds. Besides, 1 Ti and 1 O move by 0.7 to 1.0 Å.", "The crystal's gap in r²SCAN is 3.84 eV, and the swap leaves no level deep in it, and no free electrons or holes. Its empty levels lie down to about 0.2 eV under the conduction band.", "A learned potential (PET-OMat) gave DFT its first guesses, and found no other low minimum by pushing the atoms around this pair, leaving aside any in which it goes back. Also relaxed: La2–Ti (3.47 Å) from a pushed guess, 0.38 eV higher; La2–Ti (3.47 Å) from its first guess, 0.41 eV higher; La2–Ti (3.62 Å) from a pushed guess, 0.51 eV higher; La2–Ti (3.62 Å) from its first guess, 0.59 eV higher; La1–Ti (3.53 Å), 0.69 eV higher."]}, "run_times": {"this_property": ["The learned potential PET-OMat, relaxations of a supercell with an antisite pair (96 atoms, 4 defect positions): 2.1 min on 16 vCPUs (AMD EPYC).", "r²SCAN relaxation in a fixed cell, 7 runs (96 atoms, 4 k-points): from 37 s (7 steps) to 46 s (9 steps) on 16 vCPUs (AMD EPYC), summing to 4.9 min.", "r²SCAN single point, 14 runs: from 12 s (32 atoms, 81 k-points) to 2.6 min (96 atoms, 3×3×3 k-mesh) on 16 vCPUs (AMD EPYC), summing to 12 min.", "r²SCAN single point (32 atoms, 12 k-points): 18 s on 4 vCPUs (Intel Xeon 6975P-C).", "Together these used 5.1 vCPU-hours.", "Its runs, timed or not, include those on the perfect crystal."]}}